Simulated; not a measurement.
{"formula": "Tl3NdSb2Se6", "space_group": "C2/m", "property": "effective masses", "method": {"name": "r²SCAN+rVV10 without spin–orbit coupling or phonons, as the bare bands' conductivity masses, averaged over each edge's carriers at 300 K", "program": "Our DFT code and BoltzTraP2 26.3.1", "known_error": "We have no test with 4f electrons in the core, and in our tests against HSE06 with spin–orbit coupling, r²SCAN's mean masses were 8% off for the electrons of 12 semiconductors and 13% off for the holes of nine, which were mostly too light."}, "notes": ["A carrier's mass is the harmonic mean over directions.", "The distance to the next band is the least at one k-point, among the states within 0.1 eV of the edge.", "Spin–orbit coupling on its heavy atoms can change the masses markedly.", "Real 4f levels, which are left out, can lie within the gap, and then take the place of a band edge.", "Coordinates of k are in the reciprocal axes of the conventional cell.", "The remaining notes are on the crystal's structure and ground state.", "Nd is calculated as trivalent, with its 4f electrons held in the core, so their moment and levels are left out. Its PAW file is pslibrary's, regenerated with an added f projector that was set by agreement with VASP.", "Without spin–orbit coupling, a narrow gap in r²SCAN+rVV10 of a compound of Sb, Te, Hg or Tl can be too wide as well as too narrow.", "With spin–orbit coupling a gap in r²SCAN+rVV10 is usually too narrow, so it needn't be nearer the real one than the gap without.", "The ground state's values with spin–orbit coupling are our DFT code's without it, plus the changes that VASP finds in r²SCAN, since our DFT code can't add it with our PAW files that hold 4f electrons in the core."], "caution": "The crystal's structure or ground state is in some doubt; see the notes after the results.", "structure": {"cell": {"a": 7.293, "b": 12.608, "c": 7.941, "beta": 107.76}, "sites": [["Tl", "2a", 0, 0, 0], ["Tl", "4g", 0, 0.3369, 0], ["Nd", "2d", 0, 0.5, 0.5], ["Sb", "4h", 0, 0.1664, 0.5], ["Se", "4i", 0.228, 0, 0.7088], ["Se", "8j", 0.2421, 0.3298, 0.7138]], "relaxed_in": "r²SCAN+rVV10", "starting_structure": "a calculated one from the Alexandria database"}, "values": {"electron_mass_mₑ": 0.2, "electron_masses_by_direction_mₑ": {"at 7° from [10−1]": 0.12, "along b": 0.31, "at 13° from [101]": 0.32}, "electron_density_of_states_mass_mₑ": 0.22, "effective_density_of_conduction_states_at_300_K_per_cm3": 2.6e+18, "conduction_bottom_at": "zone-boundary point k = (0, 1, 0)", "distance_to_the_next_conduction_band_eV": 0.76, "hole_mass_mₑ": 1.1, "hole_masses_by_direction_mₑ": {"at 14° from a": 0.78, "along b": 0.98, "at 14° from the normal to the ab plane": 1.9}, "hole_density_of_states_mass_mₑ": 1.9, "effective_density_of_valence_states_at_300_K_per_cm3": 6.7e+19, "valence_top_at": "zone-boundary point k = (0, 0, 0.5)", "distance_to_the_next_valence_band_eV": 0.3}, "ground_state": {"method": "r²SCAN+rVV10", "program": "our DFT code", "energy_above_hull_meV_per_atom": 8, "magnetic_order_without_4f_moments": "none"}, "notes_on_the_results": {"notes": ["The remaining notes are on the crystal's structure and ground state.", "The ground state's band edges weren't searched for again with spin–orbit coupling, so its gap with that may be too wide."]}, "run_times": {"this_property": ["Our DFT code, r²SCAN+rVV10 single point with band energies, 6 runs (12 atoms, 30 k-points): from 12 s (bands at 53 k-points) to 48 s (bands at 320 k-points) on 16 vCPUs, summing to 3.1 min.", "BoltzTraP2, band interpolation and Boltzmann transport (12 atoms, 3 bands, 783 irreducible k-points): 32 s on 4 vCPUs (AMD EPYC).", "Together these used 51 vCPU-minutes."]}}